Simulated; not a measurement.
{"formula": "Ba2PbYCu3O7", "space_group": "Cm", "property": "band gap", "method": {"name": "HSE06, without phonons or spin–orbit coupling, but for the values that name the coupling", "program": "dft", "known_error": "In our tests on nine magnetic oxides of copper, HSE06's gap was always wider than the measured one, by 1.4 eV on average."}, "notes": ["Whether the gap is direct is judged in the zone of the magnetic cell, which is twice as large as the crystal's primitive cell and folds its bands.", "That is with the moments along c, and is only an estimate, since a magnet's band edges may be other states in the two methods.", "The remaining notes are on the crystal's structure and ground state.", "r²SCAN can choose the wrong magnetic order, or give one to a crystal that really has none."], "caution": "The crystal's structure or ground state is in some doubt; see the notes after the results.", "structure": {"cell": {"a": 28.349, "b": 3.844, "c": 3.861, "beta": 97.3}, "sites": [["Ba", "2a", 0, 0, 0], ["Ba", "2a", 0.2599, 0, 0.2423], ["Pb", "2a", 0.4021, 0, 0.3807], ["Y", "2a", 0.1304, 0, 0.1201], ["Cu", "2a", 0.5736, 0, 0.5674], ["Cu", "2a", 0.6878, 0, 0.6737], ["Cu", "2a", 0.8414, 0, 0.8504], ["O", "2a", 0.0797, 0, 0.5728], ["O", "2a", 0.1816, 0, 0.668], ["O", "2a", 0.4793, 0, 0.4823], ["O", "2a", 0.5796, 0, 0.0729], ["O", "2a", 0.6817, 0, 0.1679], ["O", "2a", 0.778, 0, 0.7474], ["O", "2a", 0.9057, 0, -0.0093]], "relaxed_in": "r²SCAN", "starting_structure": "a calculated one from the Materials Project"}, "values": {"band_gap_eV": 2.06, "gap_type": "indirect", "least_direct_gap_eV": 2.34, "band_gap_with_spin_orbit_eV": 2.04, "sizes_of_the_largest_moments_within_atomic_spheres_μB": {"Cu": 0.67}}, "ground_state": {"method": "r²SCAN", "program": "dft", "energy_above_hull_meV_per_atom": 0, "band_gap_eV": 0.09, "band_gap_with_spin_orbit_eV": 0.07, "magnetic_order": "antiferromagnetic"}, "notes_on_the_results": {"notes": ["The gap with spin–orbit coupling is HSE06's, less the 0.02 eV that the coupling takes from the gap in r²SCAN on this structure.", "The coupling changes the ground state's gap by at most a third, and on average narrows its direct gaps by under a third of the least one, so the bands are taken not to be inverted by it.", "The remaining notes are on the crystal's structure and ground state.", "The ground state's band edges weren't searched for again with spin–orbit coupling, so its gap with that may be too wide."]}, "run_times": {"this_property": ["HSE06 single point with band energies, 2 runs (28 atoms, 24 k-points, spin-polarised): 4.6 min (bands at 7 k-points) and 8.3 min (bands at 5 k-points) on 16 vCPUs (Intel Xeon)."]}}